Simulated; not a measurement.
{"formula": "NaAgFeF6", "space_group": "P4_2nm", "property": "relaxed structure and formation energy", "method": {"name": "r²SCAN+U (U = 2.5 eV on Fe)", "program": "dft", "known_error": "On oxides and halides with a U in our tests, it missed measured formation enthalpies by 0.03 eV per atom and volumes by 1% on average. Its competing phases and elements may have used any of our builds. Put on one zero, their energies agreed within 0.13 meV per atom in nine of ten, but about one magnetic run in fifty ended in another state."}, "notes": ["A learned potential took the relaxation's first steps, and DFT finished it. No distortion of lower symmetry was looked for, except any that an order of spins or orbitals brings, so the crystal may be unstable against one.", "The hull is built from a list of measured and predicted phases of these elements, in the same method. Most of those were relaxed by a learned potential and then loosely by DFT, which in a few left the potential's cell as it was.", "The energies of the metals with a U, and of O₂, F₂ and Cl₂, each have a shift that is fitted to measured formation enthalpies.", "In our tests on fluorides of Cr and Co, the method favoured the metal's higher valence by about 0.2 eV per metal atom, which bears on the energy above the hull.", "A label such as F1 counts that element's sites, in the structure's order.", "The formation energy is relative to bcc Na, fcc Ag, Fe's fitted energy and F₂'s fitted energy.", "Our list of phases has no other structure of this formula, so none was compared.", "r²SCAN+U can choose the wrong magnetic order, or give one to a crystal that really has none."], "caution": "Some of these results are doubtful; see the notes after them.", "values": {"formation_energy_eV_per_atom": -2.279, "energy_above_hull_meV_per_atom": 29, "band_gap_eV": 0.34, "gap_is_direct": false, "least_direct_gap_eV": 0.5, "density_g_per_cm3": 4.17, "volume_Å3_per_atom": 13.32, "magnetic_order": "ferrimagnetic", "kind_of_order_is_decided_in_this_method": true, "net_moment_μB_per_formula_unit": 4.0, "dimensions_of_bonding": 3, "is_polar": true, "nearest_neighbours_Å": {"Fe–F": 1.9, "Ag–F": 2.11, "Na–F": 2.18}, "neighbours": {"Na": "6 F (2 at 2.18, 2 at 2.29 and 2 at 2.33 Å) [NaF₆ octahedron, angles 71 to 102°]", "Ag": "6 F (2 at 2.11, 2 at 2.25 and 2 at 2.33 Å) [AgF₆ octahedron, uneven bonds, angles 67 to 103°]", "Fe": "6 F (2 at 1.90, 2 at 1.92 and 2 at 2.01 Å) [FeF₆ octahedron, angles 84 to 96°]", "F1": "1 Fe at 1.92 Å, 1 Na at 2.18 Å and 1 Ag at 2.33 Å", "F2": "1 Fe at 2.01 Å, 1 Ag at 2.11 Å and 1 Na at 2.33 Å", "F3": "1 Fe at 1.90 Å, 1 Ag at 2.25 Å and 1 Na at 2.29 Å"}, "shortest_distances_of_other_pairs_Å": {"Na–Ag": 3.32, "Ag–Fe": 3.37, "Na–Fe": 3.39}, "lowest_mixture_of_other_formulas": [{"formula": "NaFeF4", "space_group": "P2_1/c", "share_of_atoms": 0.667, "formation_energy_eV_per_atom": -2.792, "structure_is_from": "the Materials Project"}, {"formula": "AgF2", "space_group": "Pbca", "share_of_atoms": 0.333, "formation_energy_eV_per_atom": -1.342, "structure_is_from": "the Materials Project"}], "energy_above_that_mixture_meV_per_atom": 29}, "structure": {"cell": {"a": 4.875, "c": 10.086}, "sites": [["Na", "2a", 0, 0, 0], ["Ag", "2a", 0, 0, 0.329], ["Fe", "2a", 0, 0, 0.6636], ["F", "4c", 0.1855, 0.1855, 0.5221], ["F", "4c", 0.1955, 0.1955, 0.8114], ["F", "4c", 0.2244, 0.2244, 0.1671]], "relaxed_in": "r²SCAN+U (U = 2.5 eV on Fe)", "before_relaxation": {"source": "a calculated one from the Alexandria database", "space_group": "P4_2nm", "cell": {"a": 4.995, "c": 10.142}, "sites": [["Na", "2a", 0, 0, 0], ["Ag", "2a", 0, 0, 0.3281], ["Fe", "2a", 0, 0, 0.664], ["F", "4c", 0.1832, 0.1832, 0.5206], ["F", "4c", 0.1908, 0.1908, 0.8089], ["F", "4c", 0.2262, 0.2262, 0.1679]]}}, "notes_on_the_results": {"notes": ["Through its 6 F, Na shares edges with 1 Ag and 1 Fe, and corners with 4 Ag and 4 Fe. Through its 6 F, Ag shares edges with 1 Na and 1 Fe, and corners with 4 Na and 4 Fe. Through its 6 F, Fe shares edges with 1 Na and 1 Ag, and corners with 4 Na and 4 Ag.", "The relaxed crystal is itself among the listed phases, one from Alexandria.", "Occupations of the d shells' natural orbitals, out of 1 for each spin, with U = 2.5 eV on Fe: Fe, majority 0.99 × 3, 0.98 × 2 and minority 0.22, 0.20, 0.09 × 2, 0.07.", "The electrons with a U may settle in several states, and this is the lowest that a search found in this cell.", "The band gap is indirect, from X to A. Both edges of the gap belong to the majority spin. The least direct gap within one spin lies at a point near k = (0.37, 0.37, 0.44). Here k is in the reciprocal axes of the conventional cell.", "The crystal has moments on Ag, which has no U, and in our tests on such compounds the gap in r²SCAN+U was typically a third of HSE06's."]}, "run_times": {"relaxation_and_ground_state": ["The learned potential PET-OMat, first guess at the structure, which DFT may not use (18 atoms): 11 s on 4 vCPUs (AMD EPYC).", "r²SCAN+U single point, 13 runs (spin-polarised): from 19 s (18 atoms, 75 k-points) to 47 s (36 atoms, 32 k-points, light settings) on 4 vCPUs, summing to 7.3 min.", "r²SCAN+U single point, 9 runs (spin-polarised): from 12 s to 31 s (both of those: 36 atoms, 32 k-points, light settings) on 16 vCPUs, summing to 3.4 min.", "r²SCAN+U search for the lowest filling of the orbitals, 2 runs (18 atoms, 18 k-points, spin-polarised, light settings): 36 to 67 s each on 4 vCPUs (Intel Xeon).", "r²SCAN+U relaxation, 3 runs (spin-polarised): from 29 s (18 atoms, 72 k-points, 7 steps) to 70 s (36 atoms, 36 k-points, 6 steps) on 16 vCPUs (Intel Xeon), summing to 2.2 min.", "r²SCAN+U single point, 2 runs (18 atoms, 75 k-points): 32 s (light settings) and 1.7 min (spin-polarised) on 4 vCPUs (Intel Xeon).", "r²SCAN+U single point with band energies, 3 runs (18 atoms, 192 k-points, spin-polarised): from 24 s (bands at 5 k-points) to 35 s (bands at 49 k-points) on 16 vCPUs, summing to 84 s.", "Together these used 2.6 vCPU-hours."]}}